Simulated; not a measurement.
{"formula": "Ti8CN2", "space_group": "C2/m", "property": "orbital make-up of the electronic states", "method": {"name": "r²SCAN, with Löwdin's projections of the states", "program": "our DFT code", "known_error": "In our tests on 61 crystals, our DFT code and VASP agreed within 0.05 eV on a centre and 1 point on a share nine times in ten, but another choice of orbitals often changes a share by 10 to 60% of itself, and typically moves a centre by 0.1 eV, or by 0.3 for an early metal's d and 0.7 for a metal's p."}, "notes": ["Our DFT code projects the states on free atoms' orbitals, made orthogonal by Löwdin's method, and our own script averages over energy, so counts and shares are approximate.", "A shell's centre is the mean energy of the middle 80% of its filled states, over all its element's atoms, and its marks are the means around their 10% and 90% points. Its count includes its share of the bonds, so a formally empty shell has one too.", "What a shell has below the lowest energy that is counted, as in the 2s bands of N, O and F, is left out, so its count can be short.", "Energies are from the Fermi level, and states are counted down to −12 eV. A shell may have gaps between its marks, so its centre is a mean and needn't be a level. Weight in a distant band can pull a mark far out, and the centre too.", "Densities of states are of both spins, and are converged to about 5%, except beside narrow peaks and in dips. Those at the Fermi level are averaged over about 0.1 eV, so beside a steep edge they take in its tail.", "The rest of the states lies in shells that aren't named, such as most elements' outer s, or in no orbital, as between the atoms. Most metals' empty p shells aren't projected on, so their neighbours' counts and shares take in part of that weight."], "structure": {"cell": {"a": 9.451, "b": 7.031, "c": 4.516, "beta": 90.69}, "sites": [["Ti", "4i", 0.1772, 0, 0.7386], ["Ti", "4i", 0.3917, 0, 0.2493], ["Ti", "8j", 0.1059, 0.2089, 0.2425], ["C", "2a", 0, 0, 0], ["N", "4i", 0.3897, 0, 0.7496]], "relaxed_in": "r²SCAN", "starting_structure": "a calculated one from the Alexandria database"}, "values": {"filled_shells": {"Ti 3d": {"electrons_per_atom": 2.8, "centre_eV": -1.57, "lower_mark_eV": -4.9, "upper_mark_eV": -0.4}, "C 2p": {"electrons_per_atom": 3.4, "centre_eV": -3.4, "lower_mark_eV": -4.8, "upper_mark_eV": -1.7}, "N 2p": {"electrons_per_atom": 4.2, "centre_eV": -4.94, "lower_mark_eV": -5.8, "upper_mark_eV": -3.1}}, "states_at_the_fermi_level_per_eV_per_atom": 0.4, "mean_states_per_eV_per_atom_in_ranges_from_the_fermi_level": {"−1.5 to 0 eV": 1.02, "−0.3 to 0 eV": 0.54, "0 to 0.3 eV": 0.55, "0 to 1.5 eV": 0.72}, "shares_at_the_fermi_level_percent": {"Ti 3d": 91, "N 2p": 1, "C 2p": 1, "the rest": 7}, "states_at_the_fermi_level_per_eV_per_atom_of_its_element": {"Ti 3d": 0.5, "C 2p": 0.042, "N 2p": 0.027}}, "ground_state": {"method": "r²SCAN", "program": "our DFT code", "energy_above_hull_meV_per_atom": 86, "magnetic_order": "none"}, "notes_on_the_results": {"notes": ["Within 1.5 eV of the Fermi level the density of states, per eV and atom and averaged over about 0.1 eV, is highest (1.54) at −0.70 eV. It stays above half of that from −1.63 to −0.23 eV, which reaches beyond those 1.5 eV. Within 1.5 eV of the Fermi level it is lowest (0.37) at −0.05 eV."]}, "run_times": {"this_property": ["Our DFT code, r²SCAN single point with density of states (11 atoms, 392 k-points, 2,160-point k-mesh for the density of states): 37 s on 16 vCPUs (AMD EPYC)."]}}